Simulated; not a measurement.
{"formula": "Dy3Ga5O12", "space_group": "Ia-3d", "property": "electric field gradients and quadrupole couplings", "method": {"name": "r²SCAN", "program": "our DFT code", "known_error": "In our tests on 74 crystals, 83 quadrupole couplings of various elements lay typically 10% from the measured ones, and within 25% four times in five, though small ones can be far off."}, "notes": ["The gradients are for atoms at rest. Vzz is the tensor's principal value of largest size. A coupling is the size of eQVzz/h, for the isotope's tabulated quadrupole moment Q (Stone, IAEA, INDC(NDS)-0833, 2021). A site's number counts its element's sites in the structure's order.", "Any hyperfine field from the 4f moments of Dy is left out.", "The remaining notes are on the crystal's structure and ground state.", "Dy is calculated as trivalent, with its 4f electrons held in the core, so their moment and levels are left out. Its PAW file is pslibrary's, regenerated with an added f projector that was set by agreement with VASP.", "The gap in r²SCAN is usually too narrow, but the 4f levels that are left out, above all Pr's and Tb's, can really lie inside a wide gap, and make the real one narrower still."], "caution": "Some of these results are doubtful; see the notes after them.", "structure": {"cell": {"a": 12.267}, "sites": [["Dy", "24c", 0.125, 0, 0.25], ["Ga", "16a", 0, 0, 0], ["Ga", "24d", 0.375, 0, 0.25], ["O", "96h", 0.0276, 0.0556, 0.6499]], "relaxed_in": "r²SCAN", "starting_structure": "a measured one from the Crystallography Open Database"}, "values": {"sites": {"Dy": {"Vzz_1e21_V_per_m2": null}, "Ga1": {"Vzz_1e21_V_per_m2": -1.23, "asymmetry": 0.0, "Vzz_axis": "along ⟨111⟩", "isotope": "69Ga", "quadrupole_coupling_size_MHz": 5.09, "highest_NQR_line_MHz": 2.54}, "Ga2": {"Vzz_1e21_V_per_m2": -4.25, "asymmetry": 0.0, "Vzz_axis": "along ⟨100⟩", "isotope": "69Ga", "quadrupole_coupling_size_MHz": 17.6, "highest_NQR_line_MHz": 8.79}, "O": {"Vzz_1e21_V_per_m2": 5.92, "asymmetry": 0.65, "isotope": "17O", "quadrupole_coupling_size_MHz": 3.67, "highest_NQR_line_MHz": 1.03}}}, "ground_state": {"method": "r²SCAN", "program": "our DFT code", "energy_above_hull_meV_per_atom": 0, "magnetic_order_without_4f_moments": "none"}, "notes_on_the_results": {"notes": ["In 10²¹ V/m², Vzz comes out as −8.25 (asymmetry 1.00) at Dy. That isn't given as a value, since the 4f electrons are frozen as a round shell, which leaves out their own gradient.", "By Löwdin's projections, Ga1's p orbital along the axis of Vzz holds 0.45 electrons, and the two across it 0.43 each on average; Ga2's p orbital along the axis of Vzz holds 0.47 electrons, and the two across it 0.42 each on average. These counts move charge from anions to cations, so they compare only between sites with like neighbours, and to about 0.03 electron. In our tests an imbalance of under 0.2 electron followed the gradient poorly.", "Where the asymmetry is near 1, Vzz's sign and axis say little."]}, "run_times": {"this_property": ["Our DFT code, r²SCAN single point with electric field gradients (80 atoms, 4×4×4 k-mesh): 37 s on 16 vCPUs (Intel Xeon).", "Our DFT code, r²SCAN single point (80 atoms, 4×4×4 k-mesh): 73 s on 16 vCPUs (Intel Xeon).", "Together these used 29 vCPU-minutes."]}}